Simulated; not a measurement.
{"property": "binding of a point defect to a dislocation", "host": "InP", "host_structure": "zinc-blende", "dislocation": "perfect 60° dislocation", "burgers_vector": "1/2⟨110⟩, 4.18 Å long", "line": "⟨110⟩", "glide_plane": "{111}", "core": "P core", "form": "glide set, with a 5/7 ring and a single period (rings as seen along the line)", "defect": "Si in place of P", "series": ["Substitutes for P, and its vacancy, at the perfect 60° dislocation (P core) in InP, by defect", "Si in place of P at the dislocations of InP, by dislocation"], "definition": "The defect's energy in the perfect crystal less that at its best place found at the core, each over the same cell without it, so that a positive value means attraction. The defect is defined by the atoms added and removed, and may take any shape. The main value has the Fermi level 63% of the way up each method's own gap, which is about as near to the middle as the clean cores stay neutral in HSE06, and on each side the charge that HSE06 makes stable there, among those found. The cores' own bands keep their filling.", "cell": "A periodic cell of 576 atoms, 16.7 Å long along the line, has two straight dislocations of opposite sign. Each lies 20 Å from the nearest other, and the cell was strained to cancel its mean stress, except along the line. They were begun undissociated, and the cell is too small for widely split partials. The two cores are chemically unlike, and can carry opposite charges, which shifts each one's electrostatic potential. One dislocation takes the defect.", "method": "Plane-wave PAW DFT in our DFT code, at 0 K, with no vibrations or spin–orbit coupling. Every run has a cutoff of 330 eV (the middle of its fade, and below the program's default for many elements) and Gaussian smearing of 0.01 eV. r²SCAN relaxed the structures, at its own lattice. The values in HSE06 and a dielectric-dependent r²SCAN hybrid (10.3% exact exchange, which is 1/ε∞ in r²SCAN) are single points on those. Each supercell's energy follows our DFT code's search for lower electronic states, magnetic ones included. The reference is a perfect supercell of 576 atoms with the same length along the line. Forces are under 0.02 eV/Å, at the k-point (¼, ¼, ¼). Charged cells have Kumagai and Oba's correction, with r²SCAN's static permittivity (a mean of 12.7), and the two cells are aligned by the potential at the atoms farthest from the cores. A charge counts only where our own test finds its carriers bound to the defect, and not spread through the cell or along a core. A carrier that only a hybrid's own relaxation would trap is missed.", "search": "At the core the learned potential PET-MAD made 57 relaxations, from unlike sites and from random leaps. At each charge of the main search another learned potential relaxed 37 starts. DFT relaxed 26 structures: the lowest of those and some sites picked for their strain or bonding, and at other charges its own lowest and some with a bond opened. The perfect crystal was searched likewise, with 5 in DFT.", "known_errors": "This kind of calculation missed its small check against measurements. In Si, r²SCAN binds neutral O 44% and neutral B 90% more strongly than measured, and neutral Au 53% more weakly, though measurements average over sites. A weaker check of sites, mostly against images of nitride alloys, passed with 9 of 10: in eight cases in GaN, AlN and diamond (four from one experiment) r²SCAN puts the solute on the observed side of the core, as its size alone would, and in GaN it picks the dislocation that gathers more Al, but not the one that gathers more Mg. Binding energies in other hosts, and the charge levels, are unchecked. In 15 repeats, a cell with 1.8 times the atoms changed r²SCAN's binding by 0.025 eV (3%) on average, and by up to 0.08 eV (20%) for a charged dopant in GaAs. In 5, a longer line changed it by 0.016 eV (1%) on average. In 29 random cases, two searches from different seeds, one twice as wide and neither with exchanges of atoms, gave main values within 0.05 eV in 25. For a vacancy and an interstitial in SiC they differed by 0.6 and 0.7 eV (19 and 66%). In 6 cases the energy at some charge differed by over 0.1 eV, so the other charges and the levels are less sure. On 67 bindings in 14 semiconductors, r²SCAN in VASP differed by 0.024 eV (2%) on average, and at most by 0.18 eV (43%), for Cu in InP. That leaves out five in which VASP ended in another spin state, and those in which it gave no value. In 58 tests of r²SCAN, PBEsol and RPBE on small cells, these settings gave forces within 0.5% of those at 600 eV with the default cores.", "doubts": ["A charged defect's binding here includes the electrostatic potential of a charged line, which depends on the distance to the other core, and in a real crystal on its screening."], "charge": {"at_the_core": 1, "in_the_perfect_crystal": -1}, "binding_energy_eV": {"r²SCAN": 1.23, "HSE06": 1.41, "dielectric-dependent r²SCAN hybrid": 1.2}, "agreement": "All find attraction. They span 0.21 eV, or 16% of their mean size.", "by_charge": {"+3": {"r²SCAN at the core": "2 P + 2 In at 2.23–2.62 Å, 0.0 μB, but not stable while the clean core is neutral, so the core itself may hold these carriers", "r²SCAN in the perfect crystal": "not calculated"}, "+2": {"r²SCAN at the core": "2 P + 2 In at 2.23–2.63 Å, 1.0 μB, but not stable while the clean core is neutral, so the core itself may hold these carriers", "r²SCAN in the perfect crystal": "not calculated"}, "+1": {"r²SCAN at the core": "2 P + 2 In at 2.22–2.71 Å, 0.0 μB", "r²SCAN in the perfect crystal": "leaves holes in a band"}, "0": {"r²SCAN at the core": "2 P + 2 In at 2.23–2.63 Å, 1.0 μB, and metastable, as freeing carriers to a band gains 0.12 eV", "r²SCAN in the perfect crystal": "4 In at 2.54–2.57 Å, 1.0 μB"}, "−1": {"r²SCAN at the core": "4 In at 2.56–2.63 Å, 0.0 μB, and metastable, as freeing carriers to a band gains 0.20 eV", "r²SCAN in the perfect crystal": "4 In at 2.53 Å, 0.0 μB"}}, "charge_levels": {"about": "Transitions between the charges that count, in eV above the perfect crystal's valence edge, so with no shallow, hydrogen-like ones. HSE06 has only the charges that r²SCAN makes stable, or nearly so, in or near its gap, at the core or in the crystal. The core's are given only within the window in which the clean core stays neutral, as judged by the clean array's bands and by opening or forming a bond to trap two carriers, with like trials of one.", "r²SCAN": {"crystal's_gap": 1.03, "in_the_perfect_crystal": {"0/−1": 0.08}, "window": [0.53, 0.89], "at_the_core": "none found", "binding_eV_with_the_Fermi_level_at_the_window's_ends": [1.47, 0.75]}, "HSE06": {"crystal's_gap": 1.36, "in_the_perfect_crystal": {"0/−1": 0.14}, "window": [0.81, 1.2], "at_the_core": "none found", "binding_eV_with_the_Fermi_level_at_the_window's_ends": [1.5, 0.72]}}, "by_place": {"about": "r²SCAN's binding at each unlike place that it relaxed, with the charge −1 there and in the perfect crystal. It leaves out 5 where the defect didn't hold that charge or the other dislocation changed, which may be lower.", "columns": ["x from the core's middle (Å)", "y", "the clean site's volume (% over the crystal's)", "nearest atoms", "binding (eV)"], "rows": [[-1.2, 3.6, 6.7, "4 In at 2.56–2.63 Å", 0.27], [1.2, -0.2, 1.0, "2 P + 2 In at 2.26–2.61 Å", 0.05], [11.0, 10.5, -0.1, "4 In at 2.53–2.54 Å", 0.04, "between the dislocations"]]}, "structures_in_r²SCAN": {"about": "Of the main states. Atoms are given in Å from the guest, with z along the line, and at the core y normal to {111}. The crystal's nearest neighbours are 2.56 Å apart. A Löwdin charge depends on its basis, and suits only a comparison of the two places.", "clean_core": {"period_ang": 4.18, "in_8.35_ang_of_line": {"rings_of_3_4_5_or_7_atoms": {"5": 2, "7": 6}, "atoms_without_their_four_usual_neighbours": {"P bonded to 2 In and 1 P": 2, "P bonded to 3 In and 1 P": 2}}, "shortest_and_longest_bonds_ang": {"In–P": [2.49, 2.72], "P–P": [2.21, 2.21]}, "least_and_greatest_bond_angle_deg": [83, 136]}, "at_the_core": {"ang_from_the_core's_middle": 1.0, "side": "level with its middle", "clean_site's_Voronoi_volume_percent_over_the_crystal's": 1.0, "clean_site's_neighbours": {"In": 2, "P": 1}, "electron's_potential_energy_at_the_clean_site_over_the_far_atoms'_eV": 0.26, "nearest_atoms": "2 P + 2 In at 2.22–2.71 Å", "ang_off_its_site": 1.64, "host_atoms_that_moved_over_0.3_bonds": 0, "Lowdin_charge_e": 0.06, "moment_added_to_the_cell_muB": 0.0, "charge_correction_eV": 0.06, "atoms": ["Si 0.00 0.00 0.00", "P -2.18 0.16 0.38", "P 0.10 -0.05 -2.40", "In 2.12 1.29 0.78", "In 0.58 -2.22 1.44", "In 0.70 -2.56 -2.45", "In -2.78 -2.33 0.10", "P 3.55 0.34 -1.14", "In -3.15 1.32 -1.64", "P 1.92 -3.31 -0.41", "P -1.88 0.09 -3.46", "In -2.81 1.29 2.57", "In 2.23 1.16 -3.26", "P -1.64 -3.22 2.13", "P -1.64 -3.33 -1.97", "P 1.72 3.83 0.68", "P 3.42 0.36 2.91"]}, "in_the_perfect_crystal": {"nearest_atoms": "4 In at 2.53 Å", "ang_off_its_site": 0.0, "host_atoms_that_moved_over_0.3_bonds": 0, "Lowdin_charge_e": -0.29, "moment_added_to_the_cell_muB": 0.0, "charge_correction_eV": 0.05, "atoms": ["Si 0.00 0.00 0.00", "In -1.20 0.84 2.07", "In -1.19 0.85 -2.07", "In 2.39 0.84 0.00", "In 0.00 -2.53 0.00", "P -0.01 0.01 4.19", "P -0.01 0.01 -4.19", "P 2.44 3.42 0.00", "P -3.63 0.01 -2.11", "P -2.41 -3.44 0.00", "P 1.21 -3.44 2.09", "P -1.22 3.42 2.11", "P -3.63 0.01 2.11", "P -1.22 3.42 -2.11", "P 3.64 0.01 -2.09", "P 1.21 -3.44 -2.09", "P 3.64 0.01 2.09"]}}, "run_times": ["r²SCAN relaxation of the host alone in the dipole's cell, with a search for lower electronic states, in our DFT code (576 atoms): 53 s on one H200.", "a search of a defect's sites and shapes, with the learned potential PET-MAD, 2 runs (576 atoms): 136 to 268 s each on 16 vCPUs (AMD EPYC, Intel Xeon).", "r²SCAN relaxation of the defect in the dipole's cell, with a search for lower electronic states, in our DFT code, 26 runs (576 atoms): 49 to 162 s each on one H100.", "relaxations with a learned potential, and not DFT, 8 runs (576 atoms): 5 to 19 s each on one shared H100.", "r²SCAN relaxation of the host after the guest has left, in the dipole's cell, with a search for lower electronic states, in our DFT code, 8 runs (576 atoms): 52 to 73 s each on one H100.", "HSE06 single point of the defect in the dipole's cell, with a search for lower electronic states, in our DFT code, 4 runs (576 atoms): 121 to 137 s each on one H100.", "HSE06 single point of the host alone in the dipole's cell, with a search for lower electronic states, in our DFT code (576 atoms): 116 s on one H100.", "r²SCAN relaxation of carriers that the clean core traps, in the dipole's cell, with a search for lower electronic states, in our DFT code (576 atoms): 379 s on one H200.", "HSE06 single point of carriers that the clean core traps, in the dipole's cell, with a search for lower electronic states, in our DFT code (576 atoms): 240 s on one H200.", "r²SCAN relaxation of carriers that the clean core traps, in the dipole's cell, with a search for lower electronic states, in our DFT code, 7 runs (576 atoms): 55 to 415 s each on one H100.", "HSE06 single point of carriers that the clean core traps, in the dipole's cell, with a search for lower electronic states, in our DFT code, 2 runs (576 atoms): 127 to 142 s each on one H100.", "dielectric-dependent r²SCAN hybrid single point of the defect in the dipole's cell, with a search for lower electronic states, in our DFT code (576 atoms): 148 s on one H100.", "dielectric-dependent r²SCAN hybrid single point of the host alone in the dipole's cell, with a search for lower electronic states, in our DFT code (576 atoms): 153 s on one H100.", "r²SCAN relaxation of the host alone in the perfect supercell, with a search for lower electronic states, in our DFT code (576 atoms): 46 s on one H100.", "r²SCAN relaxation of the defect in the perfect supercell, with a search for lower electronic states, in our DFT code, 5 runs (576 atoms): 54 to 109 s each on one H100.", "HSE06 single point of the defect in the perfect supercell, with a search for lower electronic states, in our DFT code, 2 runs (576 atoms): 117 to 177 s each on one H100.", "HSE06 single point of the host alone in the perfect supercell, with a search for lower electronic states, in our DFT code (576 atoms): 111 s on one H200.", "dielectric-dependent r²SCAN hybrid single point of the defect in the perfect supercell, with a search for lower electronic states, in our DFT code (576 atoms): 161 s on one H100.", "dielectric-dependent r²SCAN hybrid single point of the host alone in the perfect supercell, with a search for lower electronic states, in our DFT code (576 atoms): 148 s on one H200."]}